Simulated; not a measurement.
{"formula": "CeNiC2", "space_group": "Amm2", "property": "the elastic constants, and the bulk, shear and Young's moduli", "method": {"name": "small strains, starting from the crystal as relaxed in PBE", "program": "our DFT code", "run_in": "PBE", "as_run": ["Our DFT code strained the relaxed crystal, in PBE."], "by_quantity": ["bulk modulus: PBE, Hill's mean"], "in_general": "The cell is strained slightly along each independent direction, its atoms are relaxed, and the elastic constants are read from the stresses, in the ground state's own method and magnetic order. The moduli are Hill's means for a dense polycrystal at 0 K. They say how a perfect crystal gives at first, and nothing of when it yields or breaks. Our DFT code, VASP or ABINIT gives the forces and stresses, and our own scripts fit the constants to them. Outside our DFT code they also relax the atoms, and they correct VASP's stress for its cutoff."}, "notes": ["Our DFT code strained the relaxed crystal, in PBE."], "caution": "Some of these results are doubtful; see the notes after them.", "values": {"bulk_modulus_in_GPa": 140, "shear_modulus_in_GPa": 66, "Young's_modulus_in_GPa": 171}, "structure": {"cell": {"a": 3.837, "b": 4.54, "c": 6.004}, "sites": [["Ce", "2a", 0, 0, 0], ["Ni", "2b", 0.5, 0, 0.3959], ["C", "4e", 0.5, 0.153, 0.7071]], "relaxed_in": "PBE", "starting_structure": "a calculated one from the Materials Project"}, "notes_on_the_results": {"notes": ["Elastic constants in GPa (atoms relaxed under strains of about 2%, x along a and y in the plane of a and b): C₁₁ = 183, C₁₂ = 62.4, C₁₃ = 92.6, C₂₂ = 309, C₂₃ = 141, C₃₃ = 228, C₄₄ = 104, C₅₅ = 41.8, C₆₆ = 62.9.", "A polycrystal, by Hill's mean: bulk modulus 140 GPa, shear modulus 65.8 GPa, Young's modulus 171 GPa, Poisson's ratio 0.30.", "The constants are rough, as the different strains' results disagree by up to 16 GPa.", "A strain moves atoms by up to 0.08 Å, so a constant may depend on the strain's size."], "on_the_method": {"caveats": ["The constants are rough, as the different strains' results disagree by up to 16 GPa."]}}, "run_times": {"this_calculation": ["Our DFT code, PBE relaxation in a fixed cell for the elastic constants, 10 runs (8 atoms, 2,916 k-points, spin-polarised): from 3.2 min (5 steps) to 16 min (8 steps) on 16 vCPUs, summing to 82 min.", "Our DFT code, PBE single point for the elastic constants (8 atoms, 2,916 k-points, spin-polarised): 39 s on 16 vCPUs (AMD EPYC).", "Together these used 22 vCPU-hours."]}}